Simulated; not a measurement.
{"formula": "Na2MnSe2", "space_group": "Ibam", "property": "electric field gradients and quadrupole couplings", "method": {"name": "r²SCAN+rVV10", "program": "dft", "known_error": "In our tests on 74 crystals, none a known magnet or with a U, 83 quadrupole couplings lay typically 10% from the measured ones, but small ones can be far off, and in four salts with nearly degenerate d orbitals Fe's Mössbauer splittings were mostly 1.6 to 3 times too large."}, "notes": ["The gradients are for atoms at rest. Vzz is the tensor's principal value of largest size. A coupling is the size of eQVzz/h, for the isotope's tabulated quadrupole moment Q (Stone, IAEA, INDC(NDS)-0833, 2021).", "The gradients are those of the magnetic state, whose order, uneven filling of the orbitals or slight distortion can give a site a gradient or an asymmetry that the structure's symmetry forbids. Where it makes a site's atoms differ, the largest is given. An NQR line leaves out the hyperfine field of that order, which would split it.", "The remaining notes are on the crystal's structure and ground state.", "Without a U, the gap in r²SCAN+rVV10 of a compound with moments on an open d shell can be several times too narrow.", "r²SCAN+rVV10 can choose the wrong magnetic order, or give one to a crystal that really has none."], "values": {"sites": {"Na": {"Vzz_1e21_V_per_m2": -0.56, "asymmetry": 0.21, "Vzz_axis": "towards a neighbouring Se", "isotope": "23Na", "quadrupole_coupling_size_MHz": 1.41, "highest_NQR_line_MHz": 0.709}, "Mn": {"Vzz_1e21_V_per_m2": 1.69, "asymmetry": 0.32, "isotope": "55Mn", "quadrupole_coupling_size_MHz": 13.5, "highest_NQR_line_MHz": 3.97}, "Se": {"Vzz_1e21_V_per_m2": -7.65, "asymmetry": 0.5}}}, "structure": {"cell": {"a": 6.757, "b": 11.708, "c": 5.946}, "sites": [["Na", "8j", 0.1523, 0.3591, 0], ["Mn", "4a", 0, 0, 0.25], ["Se", "8j", 0.2216, 0.1154, 0]], "relaxed_in": "r²SCAN+rVV10", "starting_structure": "a calculated one from the Alexandria database"}, "ground_state": {"method": "r²SCAN+rVV10", "program": "dft", "energy_above_hull_meV_per_atom": 0, "magnetic_order": "antiferromagnetic"}, "run_times": {"this_property": ["r²SCAN+rVV10 single point with electric field gradients (10 atoms, 200 k-points, spin-polarised): 47 s on 16 vCPUs (Intel Xeon)."]}}